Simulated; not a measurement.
{"formula": "K2V8O21", "space_group": "C2/m", "property": "relaxed structure and formation energy", "method": {"name": "r²SCAN", "program": "dft", "known_error": "On oxides and halides in our tests, it missed measured formation enthalpies by 0.07 eV per atom and volumes by 1% on average. Its competing phases and elements may have used one too. Put on one zero, their energies agreed within 0.13 meV per atom in nine of ten, but about one magnetic run in fifty ended in another state."}, "notes": ["A learned potential took the relaxation's first steps, and DFT finished it. No distortion of lower symmetry was looked for, except any that an order of spins or orbitals brings, so the crystal may be unstable against one.", "The hull is built from a list of measured and predicted phases of these elements, in the same method. Most of those were relaxed by a learned potential and then loosely by DFT, which in a few left the potential's cell as it was.", "In our tests the cohesive energies of 22 transition metals missed by 0.4 eV per atom on average, and a compound carries its elements' errors in proportion.", "A label such as V1 counts that element's sites, in the structure's order.", "The formation energy is relative to bcc K, bcc V and O₂ molecules.", "Our list of phases has no other structure of this formula, so none was compared.", "The gap in r²SCAN is typically 20 to 30% too narrow, by our tests."], "structure": {"cell": {"a": 15.081, "b": 3.552, "c": 14.81, "beta": 91.24}, "sites": [["K", "4i", 0.4732, 0, 0.6881], ["V", "4i", 0.0896, 0, 0.9243], ["V", "4i", 0.1683, 0, 0.5208], ["V", "4i", 0.189, 0, 0.7289], ["V", "4i", 0.3117, 0, 0.9274], ["O", "2a", 0, 0, 0], ["O", "4i", 0.044, 0, 0.8254], ["O", "4i", 0.0943, 0, 0.442], ["O", "4i", 0.1127, 0, 0.6221], ["O", "4i", 0.1941, 0, 0.0342], ["O", "4i", 0.2132, 0, 0.8587], ["O", "4i", 0.2846, 0, 0.6865], ["O", "4i", 0.2912, 0, 0.4725], ["O", "4i", 0.3387, 0, 0.261], ["O", "4i", 0.3831, 0, 0.0492], ["O", "4i", 0.3876, 0, 0.8557]], "relaxed_in": "r²SCAN", "before_relaxation": {"source": "a calculated one from the Materials Project", "space_group": "C2/m", "cell": {"a": 15.033, "b": 3.565, "c": 14.816, "beta": 91.12}, "sites": [["K", "4i", 0.473, 0, 0.6881], ["V", "4i", 0.0902, 0, 0.9237], ["V", "4i", 0.1681, 0, 0.521], ["V", "4i", 0.1886, 0, 0.7289], ["V", "4i", 0.3122, 0, 0.9282], ["O", "2a", 0, 0, 0], ["O", "4i", 0.044, 0, 0.8236], ["O", "4i", 0.093, 0, 0.4416], ["O", "4i", 0.1117, 0, 0.6228], ["O", "4i", 0.1941, 0, 0.0335], ["O", "4i", 0.2133, 0, 0.8589], ["O", "4i", 0.2856, 0, 0.6853], ["O", "4i", 0.2913, 0, 0.4723], ["O", "4i", 0.3384, 0, 0.2607], ["O", "4i", 0.3829, 0, 0.0496], ["O", "4i", 0.3895, 0, 0.8557]]}}, "values": {"formation_energy_eV_per_atom": -2.506, "energy_above_hull_meV_per_atom": 6, "cohesive_energy_eV_per_atom": 5.69, "band_gap_eV": 1.37, "gap_is_direct": false, "least_direct_gap_eV": 1.72, "density_g_per_cm3": 3.44, "volume_Å3_per_atom": 12.79, "magnetic_order": "none", "dimensions_of_bonding": 3, "is_polar": false, "nearest_neighbours_Å": {"V–O": 1.58, "K–O": 2.8}, "neighbours": {"K": "9 O at 2.80 to 2.94 Å", "V1": "6 O (4 at 1.60 to 1.86 and 2 at 2.12 to 2.24 Å) [VO₆ octahedron, uneven bonds, angles 72 to 106°]", "V2": "5 O at 1.60 to 2.00 Å [distorted VO₅ square pyramid]", "V3": "5 O (1 at 1.59 and 4 at 1.83 to 1.95 Å) [VO₅ square pyramid]", "V4": "6 O (1 at 1.58, 4 at 1.78 to 2.08 and 1 at 2.40 Å) [VO₆ octahedron, uneven bonds, angles 76 to 104°]", "O1": "2 V at 1.78 Å (180° apart)", "O2 and O3": "1 V at 1.60 Å and 2 K at 2.80 to 2.89 Å", "O4": "2 V at 1.73 and 1.94 Å (115° apart) and 2 K at 2.94 Å", "O5": "4 V (2 at 1.87, 1 at 2.24 and 1 at 2.40 Å, the nearest two 144° apart)", "O6 and O10": "3 V at 1.78 to 2.12 Å", "O7 and O11": "1 V at 1.58 to 1.59 Å and 1 K at 2.82 to 2.84 Å", "O8": "3 V (2 at 1.88 and 1 at 2.00 Å)", "O9": "2 V at 1.83 Å (152° apart) and 1 K at 2.92 Å"}, "shortest_distances_of_other_pairs_Å": {"V–V": 3.09, "K–K": 3.55, "K–V": 3.74}, "lowest_mixture_of_other_formulas": [{"formula": "KV3O8", "space_group": "P2_1/m", "share_of_atoms": 0.774, "formation_energy_eV_per_atom": -2.523, "structure_is_from": "the Materials Project"}, {"formula": "V2O5", "space_group": "P4/n", "share_of_atoms": 0.226, "formation_energy_eV_per_atom": -2.478, "structure_is_from": "our own calculations"}], "energy_above_that_mixture_meV_per_atom": 6}, "notes_on_the_results": {"notes": ["Through its 5 to 6 O, each V shares edges with 0 to 5 V, and corners with 3 to 5 V (V–O–V 108 to 180°). That count leaves out K.", "The V₂O₅ in the mixture lies 12 meV per atom below a measured form, which is in space group Pmmn (COD 2020756).", "The relaxed crystal is itself among the listed phases, one from the Materials Project, and the Materials Project or the COD lists a sample in its space group.", "No moments survive from a start with parallel spins.", "The band gap is indirect, from a point near k = (0.05, 0.45, −0.01) to the zone-boundary point k = (1, 0, 0). The least direct gap lies at the zone-boundary point k = (1, 0, −0.5). Here k is in the reciprocal axes of the conventional cell."]}, "run_times": {"relaxation_and_ground_state": ["The learned potential PET-OMat, first guess at the structure, which DFT may not use (31 atoms): 14 s on 4 vCPUs (Intel Xeon).", "r²SCAN single point, 2 runs (31 atoms): 15 s (96 k-points) and 20 s (40 k-points, spin-polarised) on 16 vCPUs (AMD EPYC).", "r²SCAN relaxation (31 atoms, 40 k-points, 8 steps): 23 s on 16 vCPUs (AMD EPYC).", "r²SCAN single point with band energies, 3 runs (31 atoms, 40 k-points): from 10 s (bands at 15 k-points) to 14 s (bands at 35 k-points) on 16 vCPUs (AMD EPYC), summing to 38 s.", "Together these used 27 vCPU-minutes."]}}